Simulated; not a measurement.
{"formula": "Nb2IrB2", "space_group": "Immm", "property": "optical response and colour of a metal", "method": {"name": "r²SCAN", "program": "dft", "known_error": "In our tests on 21 metals, its reflectance near 633 nm missed the measured one by 4 percentage points in the median, but by 19 to 28 in copper, TiN and AuAl₂, and in an earlier test by 38 in VN."}, "notes": ["The spectrum is that of independent particles, without local fields or spin–orbit coupling. The free electrons' damping isn't calculated, but taken as 0.1 eV. The transitions between bands are smeared by 0.1 eV, and their lifetimes, which would smooth peaks and dips, are left out.", "A reflectance is a flat surface's at normal incidence, and the colour is that of its mirror reflection in daylight. They and ε are means over polarisations. The film is free-standing and has that mean ε, and the sunlight is AM1.5G. The sphere is far smaller than the wavelength, and a value for a range is a mean over photon energy.", "The lowest plasmon is taken as the first energy at which ε₁ rises through zero with an ε₂ under 2, or under 5 if that zero is sharp. The strongest peak of energy loss can lie far higher. Over 8 eV ε₁ often grazes zero, so the plasmon can be many eV wide, and another zero could have counted. Its energy hasn't been tested against measurement."], "values": {"unscreened_plasma_energy_of_free_electrons_eV": 4.46, "least_unscreened_plasma_energy_over_polarisations_eV": 3.77, "polarisation_of_plasmon_and_onset": "along a", "lowest_plasmon_eV": 22.52, "interband_onset_eV": null, "reflectance_percent": {"450 nm": 52, "550 nm": 55, "633 nm": 57, "650 nm": 57}, "permittivity_at_633_nm": {"ε1": 0.11, "ε2": 25}, "interband_ε2": {"0.5 eV": 71, "0.75 eV": 52, "1 eV": 45, "1.25 eV": 38, "1.5 eV": 29, "2 eV": 24, "3 eV": 17, "5 eV": 13}, "colour_CIELAB": {"L*": 79, "a*": 1, "b*": 4, "C*": 4}, "sunlight_absorbed_by_an_opaque_piece_percent": 40, "daylight_through_a_10_nm_film_percent": 20, "width_of_hyperbolic_range_eV": 0.0, "absorption_of_a_small_sphere_in_water_um2_per_um3": {"400 to 700 nm": 13, "700 to 1350 nm": 4.2}, "mean_interband_ε2_from_800_to_2500_nm": 45}, "structure": {"cell": {"a": 3.33, "b": 4.788, "c": 7.553}, "sites": [["Nb", "4i", 0, 0, 0.2958], ["Ir", "2b", 0, 0.5, 0.5], ["B", "4g", 0, 0.3098, 0]], "relaxed_in": "r²SCAN", "starting_structure": "a calculated one from the Alexandria database"}, "ground_state": {"method": "r²SCAN", "program": "dft", "energy_above_hull_meV_per_atom": 46, "magnetic_order": "none"}, "notes_on_the_results": {"notes": ["The free electrons' plasma energy is 4.46 eV (5.4 along a, 4.0 along b and 3.8 along c). The plasmon is given for light polarised along a, where the crystal conducts best. That polarisation's ε₁ first rises through zero at 2.39 eV, but with an ε₂ of 18 that is too damped to count as a plasmon. The lowest zero that is sharp, or has little loss, is the plasmon at 22.52 eV.", "For light polarised along a, the ε₂ of the transitions between bands is already over 1 at 0.3 eV, the lowest energy that is looked at, so no onset is given. A clear window, in which it stays under 1 just above the plasmon, is looked for only where the plasmon lies under 5 eV.", "At 633 nm, by axis, ε is −0.35 + 23i along a, 0.29 + 28i along b and 0.41 + 24i along c. Depending on the polarisation, it reflects 56% along a, 59% along b and 56% along c, a contrast of 2 points by the unrounded values.", "The absorption of a small sphere of it in water has no strong, clear peak between 0.5 and 5 eV, but rises to 42 μm² per μm³ by 5 eV. The sphere's plasmon needs ε₁ near −3.5 and a small ε₂.", "From 0.78 eV to 3.30 eV, ε₁ is negative for one polarisation and positive for another, and that is the widest of several such stretches. But to count as hyperbolic it has to be larger in size than ε₂ in both, and no such range is 0.05 eV wide. Within that stretch it comes nearest at 1.08 eV, where ε is −16 + 49i along a, −3.8 + 48i along b and 9.2 + 37i along c."]}, "run_times": {"this_property": ["r²SCAN single point with independent-particle optics (5 atoms, 1,080 k-points, 62 bands, k·p interpolation between the k-points): 40 s on 4 vCPUs (AMD EPYC)."]}}